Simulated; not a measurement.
{"fragment": "N2", "formula": "N2", "covered_by": "NH*, 14 in the cell, or 12.5 a nm²", "face": "Mo(110)", "about": "Part of a network of reactions for the thermal atomic layer deposition of Mo on itself. The slab was cut from the crystal at rev-vdW-DF2's lattice (a = 3.149 Å), and is 6.7 Å thick, with its lowest 50% of atoms held. In rev-vdW-DF2's tests of this slab with Cl, CO and an adatom, a finer k-mesh than the energies' moved an energy of adsorption by up to 0.03 eV (1.5%), a wider cell (where the site was the same) by 0.02 eV (0.8%), and more held layers by 0.02 eV (0.9%), where the percentages are of those energies' mean size. ", "method": "Plane-wave PAW DFT in our DFT code. rev-vdW-DF2 made the structures and vibrations, from starts that learned potentials proposed, and r²SCAN+rVV10, optB88-vdW and RPBE are single points on those structures. optB88-vdW is close kin to rev-vdW-DF2, so their agreement shows little. RPBE has no dispersion, so it binds large fragments too weakly, to the slab and to each other. A star marks what is adsorbed. Energies are electronic, with no zero-point energy unless they say so. PET-MAD ran with D3 dispersion. The slab is Mo64, with its lowest 32 atoms held, in a cell of 1.12 nm² by 25 Å, with a dipole correction. Its k-mesh is 2×2 shifted for structures and 3×3 for energies, which are extrapolated from a Gaussian smearing of 0.2 eV. Each energy had a search for lower electronic states. rev-vdW-DF2's also tested for a magnet, and the other methods have spin only where it found one. In a bond or a structure the slab's atoms are marked (s) and the layer's (l), and z is from the slab's highest atom under the layer alone. Atoms count as bonded within 1.22 times the sum of their covalent radii plus 0.1 Å, and hollows of different stacking aren't told apart. Wavenumbers are with the slab held still, so by the reduced mass the stretch of a bond to one of its atoms is too low, by up to about half where that atom is much the lighter. The layer is held still too, so the stretch of a heavy atom's bond to one of its light atoms can be several times too low. The layer's copies are spectators, and whatever the equation names is added to them. Every structure has that same count, which stay whole on the slab but are arranged anew, and its energy is taken against the layer alone, as its own search arranged it, which needn't be the lowest way. What is added can squeeze the spectators into the rest of a small cell, which can cost more than on a wide face at this coverage. Only a metal atom that is added, bare or in a complex, may bond to spectators, and not if one of its ligands is their like. Any other bond to one counts as another species, and so as another step. Whether such a layer would form, or last at a process's temperature, isn't tested here.", "the_layer_alone_in_rev-vdW-DF2": {"copies_by_their_bonds": {"N to 3 Mo": 10, "N to 4 Mo": 4}}, "known_errors": ["Against 9 binding energies of H, O and small molecules on Ru, Rh and Ir, derived from measurements, the mean absolute error was 0.33 eV (29% of the mean size) in rev-vdW-DF2, 0.49 (43%) in r²SCAN+rVV10, 0.33 (29%) in optB88-vdW and 0.29 (25%) in RPBE. In rev-vdW-DF2, all of them were too strong. RPBE's error is mostly that of NH₃ and two alkanes, which it binds too weakly or not at all. In rev-vdW-DF2, 7 differences between them of over 0.2 eV (0.61 on average) were 25% off, and 100% had the right sign. So rev-vdW-DF2 missed our pass mark (0.2 eV and 25%, with differences under 50% off and 85% right in sign). Trends between faces are barely tested. No measured case had a halogen, a precursor or a large ligand, or was on Mo or a compound.", "That check is of clean faces. Among spectators only two values were checked, water's binding among O on Ru and CO's barrier to burning among O on Rh (with 0.44 of a layer, against the measured 0.5), and the mean absolute error was 0.18 eV (20% of the mean size) in rev-vdW-DF2, 0.33 (37%) in r²SCAN+rVV10, 0.18 (21%) in optB88-vdW and 0.27 (30%) in RPBE. These are too few for a pass.", "A lower arrangement may exist. A fragment that is no step's reactant has seldom had such a start.", "Of 161 random states and tops on covered faces, a search twice as long from another seed found one lower by over 0.1 eV for 29 (18%), by 1.12 eV at most, and only a higher one for 25. It found one for 1 of the 2 that had none.", "In 14 random cases with no spin in the narrower cells, VASP's r²SCAN+rVV10 gave the saddles' heights over their two ends within 0.008 eV of this program's on average (1.0% of their mean size), and 0.04 eV at worst."], "search": "The learned potential PET-MAD relaxed 56 starts, and then 32 changes to the lowest. Another learned potential relaxed the lowest again. DFT relaxed 4 of the proposed structures.", "reaction": "N2(g) → N2*", "its_energy_eV": {"covered": {"rev-vdW-DF2": -0.58, "r²SCAN+rVV10": -0.63, "optB88-vdW": -0.59, "RPBE": 0.01, "range": "0.64 eV, 141% of their mean size (0.05 eV without RPBE)", "signs": "too near zero to tell"}, "clean": {"rev-vdW-DF2": -1.61, "r²SCAN+rVV10": -1.8, "optB88-vdW": -1.5, "RPBE": -0.78}}, "rise_from_the_clean_face_eV": {"rev-vdW-DF2": 1.02, "r²SCAN+rVV10": 1.17, "optB88-vdW": 0.91, "RPBE": 0.78, "range": "0.39 eV, 40% of their mean size (0.26 eV without RPBE)", "signs": "agree"}, "in_rev-vdW-DF2": {"bonded": "N to 1 Mo", "bonded_on_the_clean_face": "N to 3 Mo (×2)", "bonds_to_the_slab_Å": {"N1–Mo(s)": [2.06]}, "own_bonds_Å": {"N1–N2": 1.13}, "bader_charge_e": -0.41, "bader_charges_e": {"N1": -0.32, "N2": -0.08}, "work_function_eV": {"the_layer_alone": 2.8, "with_it": 3.1}, "wavenumbers_cm-1": "74 117 295 363 429 2028", "to_the_nearest_spectators_Å": ["N1–N(l) 2.75", "N1–N(l) 2.79", "N1–N(l) 2.84"], "structure_Å": "N1 0.00 0.00 1.84; N2 -0.20 -0.07 2.95; Mo(s) 0.71 0.22 -0.09; N(l) 1.63 1.96 0.80; N(l) 2.50 -0.66 0.79; N(l) -2.47 -1.10 0.98"}, "run_times": ["a search for a fragment's layers with the learned potential PET-MAD (100 atoms): 1,037 s on 16 vCPUs (AMD EPYC).", "anneals by molecular dynamics, and relaxations with a learned potential, and not DFT (92 atoms): 89 s on one shared H100.", "relaxations with a learned potential, and not DFT, 2 runs (92 to 94 atoms): 1 to 2 s each on one shared H100.", "rev-vdW-DF2 relaxation of a slab in our DFT code, 8 runs (92 to 94 atoms): 44 to 294 s each on 16 vCPUs (AMD EPYC).", "rev-vdW-DF2 single point on a slab in our DFT code, with a search for lower electronic states, 4 runs (92 to 94 atoms): 22 to 459 s each on 16 vCPUs (AMD EPYC).", "a search for a fragment's poses with the learned potential PET-MAD (66 atoms): 85 s on 16 vCPUs (AMD EPYC).", "a search for a fragment's poses among spectators with the learned potential PET-MAD (94 atoms): 236 s on 16 vCPUs (AMD EPYC).", "r²SCAN+rVV10 single point on a slab in our DFT code, with a search for lower electronic states, 2 runs (92 to 94 atoms): 135 to 214 s each on 16 vCPUs (AMD EPYC).", "optB88-vdW single point on a slab in our DFT code, with a search for lower electronic states, 2 runs (92 to 94 atoms): 55 to 111 s each on 16 vCPUs (AMD EPYC).", "RPBE single point on a slab in our DFT code, with a search for lower electronic states, 2 runs (92 to 94 atoms): 43 to 66 s each on 16 vCPUs (AMD EPYC).", "rev-vdW-DF2 force constants of an adsorbate by finite differences in our DFT code (94 atoms): 266 s on 16 vCPUs (AMD EPYC)."]}